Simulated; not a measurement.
{"material": "amorphous SiO₂/largely crystalline HfO₂ with an oxide layer of Lu", "family": "dipole layers between amorphous silica and largely crystalline hafnia", "design": {"dopant": "Lu", "codopant": null, "share": 50}, "added_cations_1e14_per_cm2": {"Lu": 7.26}, "method": "Learned potentials made this structure. NEP89 quenched the two films, and PET-MAD relaxed them, and then, with every mass set to 25 u, melted the middle of the stack at 5000 K, held it at 3200 K for 4.5 ps, cooled it to 1400 K in 9 ps and then to 100 K, and relaxed it. r²SCAN at 500 eV (PAW, Γ point, dipole correction) then relaxed it for up to 12 steps, towards 0.12 eV/Å. Atoms tagged 0 stayed where the potentials put them, and those tagged 2 moved as one body. The undoped stacks' and crystalline oxides' values were calculated beforehand in the DFT code, with the same PAW files. A threshold shift is the vacuum step of a blank, which is the same stack with a layer of HfO₂, less this stack's.", "check_against_measurements": "This method missed its check: for six elements, differences between mean shifts were 0.32 V off, where 0.25 was allowed and predicting no change gives 0.44. That supports a large change's direction, and not its size. The other quantities are unchecked. No measured shift was compared for Lu.", "limits": "There is no silicon channel, gate metal or fixed charge, and the layer was put at the interface by hand. The potentials have no explicit long-range electrostatics. PET-MAD's energies favour large dipoles more than r²SCAN's do, so it probably exaggerates differences between layers. The slab's free faces can set its gap. The melt's height is fixed by an assumed volume for each oxide, which the added thickness mostly repeats.", "note": "This is one small glass. Its step scatters from glass to glass by 0.6 to 1.2 V, depending on the layer, so only the mean of many is a prediction. A state's shares are as the DFT code divides it among the atoms, and another division would give other shares.", "zero_of_the_shifts": "The blank only adds HfO₂ to HfO₂, which should shift nothing, yet its vacuum step lies 0.26 ± 0.05 V from that of the stack with no layer, for an unknown cause. So the zero of these shifts is unsure by about that much, and those from the blank were mostly more negative than the measured ones. This layer's mean shift is negative from the blank and positive from the stack with no layer, so the calculation doesn't show which way it moves a threshold.", "threshold_shift_of_all_cells_V": {"mean": -0.252, "standard_error": 0.076, "cells": 128, "mean_from_the_stack_with_no_layer": 0.013}, "r2SCAN": {"vacuum_step_hafnia_less_silica_eV": -1.586, "slab_gap_eV": 4.345, "highest_filled_state_shares": {"Si": 0.01, "O": 0.93, "Hf": 0.03, "Lu": 0.03}, "lowest_empty_state_shares": {"Si": 0.05, "O": 0.62, "Hf": 0.16, "Lu": 0.17}, "threshold_shift_V": -0.346, "largest_force_left_eV_per_angstrom": 0.565, "dopants": {"Lu": {"effective_coordination_number": 4.9, "oxygen_bond_angstrom": 2.187, "share_of_its_oxygens_on_Si": 0.37, "share_of_its_oxygens_on_Hf": 0.7}}, "Si_O_Si_bridges": 42, "oxygens_on_one_Si": 12, "O_O_bonds": 0}, "structure_from_the_learned_potentials": {"cell_angstrom": [10.5, 10.5, 29.0], "elements": "Si O O O O Si Si O O O Si O Si O O Si Si O Si Si O O O O O O O Si O O Si O O O O O O O Si O Si Si O O Si O Si O O O O Si O O O O Si O O O Si O O Si O O Si O O Si Si Si O Hf Hf O O O O O O O O Hf O Hf O O O O O Hf O Hf O Hf O O O O O Hf Hf O O Hf Hf O O O O O Hf Hf O O O O Hf Hf O O O O Hf Hf O O O O Hf Hf O O Hf Hf O Hf Hf O O O Hf O Lu O O O Lu O O O Lu Lu O Lu Lu O O Lu O Lu O O", "tags": "00000101101101110010101010110010110000110110010101101101111000011010010022122212111111222121212112212111221211122211112212211211122222211221221111111111111111111111", "positions_angstrom": [[2.89, 8.423, 5.756], [7.888, 6.806, 6.105], [8.286, 2.009, 7.083], [9.665, 8.575, 5.608], [4.387, 8.602, 5.181], [8.156, 5.507, 12.248], [6.776, 9.222, 8.638], [4.479, 3.921, 9.896], [8.56, 7.075, 12.424], [8.072, 8.752, 7.774], [1.299, 8.41, 14.17], [10.399, 6.551, 10.322], [1.938, 3.24, 6.824], [7.245, 0.16, 9.181], [6.68, 5.142, 12.807], [9.503, 5.366, 9.764], [1.843, 8.073, 8.298], [3.144, 2.26, 6.344], [9.201, 3.444, 14.206], [1.388, 6.0, 6.298], [6.096, 2.058, 10.515], [4.971, 0.527, 5.591], [1.934, 8.071, 12.499], [1.742, 9.541, 5.399], [10.298, 3.971, 9.722], [8.966, 5.626, 8.293], [5.318, 4.995, 14.96], [5.586, 4.149, 13.538], [0.643, 9.047, 7.756], [0.4, 2.81, 6.519], [10.183, 1.008, 10.189], [2.182, 4.626, 6.061], [4.177, 8.954, 11.338], [4.259, 4.338, 12.585], [7.006, 9.18, 5.346], [5.868, 2.868, 6.036], [1.496, 6.551, 7.83], [10.315, 5.756, 6.001], [2.996, 7.855, 11.211], [6.325, 8.361, 9.962], [8.16, 8.385, 6.18], [7.238, 0.917, 10.599], [0.073, 3.528, 15.095], [10.125, 0.452, 6.129], [8.85, 5.644, 6.669], [0.984, 1.926, 10.634], [0.329, 9.528, 6.219], [2.099, 8.204, 9.895], [4.987, 1.571, 8.095], [9.264, 4.601, 13.064], [3.627, 6.356, 11.115], [9.874, 1.693, 7.1], [10.272, 9.985, 10.638], [6.669, 10.297, 11.669], [2.157, 7.042, 5.321], [6.037, 8.086, 12.825], [5.817, 8.909, 11.445], [2.152, 4.211, 10.952], [1.533, 7.018, 14.957], [5.635, 9.435, 7.511], [4.702, 1.822, 6.502], [6.578, 3.609, 8.397], [3.113, 8.473, 7.374], [3.679, 4.687, 11.107], [10.223, 8.672, 13.777], [1.97, 3.516, 8.408], [1.265, 3.364, 9.892], [10.328, 1.296, 8.585], [8.047, 4.34, 6.205], [5.46, 2.781, 9.216], [7.188, 3.207, 6.927], [5.518, 9.542, 5.898], [3.489, 2.153, 21.991], [10.488, 0.683, 23.384], [7.134, 5.313, 16.286], [6.985, 2.152, 21.996], [5.234, 4.64, 23.761], [5.24, 7.081, 23.812], [5.197, 8.792, 20.022], [5.241, 9.89, 23.757], [8.931, 6.153, 16.489], [6.611, 6.347, 18.143], [8.877, 0.751, 19.882], [3.472, 10.244, 19.766], [0.796, 5.831, 17.856], [0.125, 4.884, 19.61], [10.486, 4.681, 21.804], [10.483, 7.404, 21.999], [10.494, 9.932, 21.8], [6.948, 9.036, 18.069], [1.741, 9.887, 23.755], [5.181, 7.957, 18.02], [3.486, 4.681, 21.806], [3.371, 4.845, 19.692], [10.487, 2.155, 21.998], [7.172, 4.832, 19.623], [1.739, 6.04, 20.12], [3.487, 7.402, 22.001], [8.735, 4.64, 23.76], [0.009, 3.419, 18.143], [6.991, 7.4, 21.993], [1.756, 2.196, 18.296], [7.023, 1.55, 15.136], [8.874, 5.988, 19.606], [1.741, 1.828, 23.808], [3.49, 0.682, 23.382], [5.201, 2.256, 18.326], [8.733, 7.085, 23.819], [8.61, 1.6, 16.438], [5.338, 1.479, 16.35], [8.661, 3.496, 20.066], [3.493, 9.927, 21.801], [6.987, 5.934, 23.388], [8.735, 3.27, 22.286], [5.302, 3.853, 20.008], [3.556, 1.061, 18.165], [1.738, 3.502, 20.107], [3.908, 6.461, 18.602], [6.986, 0.685, 23.387], [8.736, 8.52, 22.284], [5.178, 0.915, 19.984], [1.734, 4.637, 23.76], [8.741, 9.893, 23.752], [1.78, 8.842, 20.211], [8.869, 2.108, 18.376], [1.736, 8.518, 22.284], [8.676, 8.79, 20.151], [6.89, 7.088, 15.26], [1.7, 0.827, 19.83], [5.235, 1.833, 23.814], [5.236, 3.272, 22.286], [5.24, 8.518, 22.285], [1.731, 7.079, 23.814], [6.988, 9.93, 21.803], [10.482, 5.933, 23.389], [6.996, 10.243, 19.722], [3.372, 9.112, 18.053], [1.738, 3.27, 22.284], [3.484, 5.932, 23.391], [0.041, 0.878, 17.914], [8.735, 1.833, 23.813], [6.988, 4.678, 21.805], [0.026, 10.043, 19.63], [6.985, 1.334, 18.459], [3.523, 0.047, 16.245], [7.166, 10.224, 14.637], [5.978, 2.625, 13.735], [8.188, 5.126, 10.693], [0.336, 5.514, 15.916], [1.928, 9.729, 14.855], [7.906, 3.858, 15.147], [9.024, 1.875, 13.911], [1.887, 7.518, 18.554], [10.322, 8.162, 11.543], [3.438, 3.562, 18.148], [0.053, 1.234, 15.588], [8.642, 7.635, 18.289], [7.023, 3.818, 17.846], [8.722, 1.528, 10.792], [7.944, 8.438, 14.038], [1.976, 1.649, 16.307], [4.991, 7.117, 14.463], [4.632, 8.366, 16.064], [0.026, 8.63, 18.178]]}, "structure_after_r2SCAN": {"cell_angstrom": [10.5, 10.5, 29.0], "elements": "Si O O O O Si Si O O O Si O Si O O Si Si O Si Si O O O O O O O Si O O Si O O O O O O O Si O Si Si O O Si O Si O O O O Si O O O O Si O O O Si O O Si O O Si O O Si Si Si O Hf Hf O O O O O O O O Hf O Hf O O O O O Hf O Hf O Hf O O O O O Hf Hf O O Hf Hf O O O O O Hf Hf O O O O Hf Hf O O O O Hf Hf O O O O Hf Hf O O Hf Hf O Hf Hf O O O Hf O Lu O O O Lu O O O Lu Lu O Lu Lu O O Lu O Lu O O", "tags": "00000101101101110010101010110010110000110110010101101101111000011010010022122212111111222121212112212111221211122211112212211211122222211221221111111111111111111111", "positions_angstrom": [[2.89, 8.423, 5.756], [7.888, 6.806, 6.105], [8.286, 2.009, 7.083], [9.665, 8.575, 5.608], [4.387, 8.602, 5.181], [8.387, 5.498, 12.213], [6.776, 9.222, 8.638], [4.513, 3.933, 9.823], [8.81, 7.022, 12.532], [8.072, 8.752, 7.774], [1.654, 8.326, 14.077], [10.408, 6.787, 10.205], [1.938, 3.24, 6.824], [7.229, 0.167, 9.166], [6.956, 5.13, 12.878], [9.577, 5.516, 9.735], [1.843, 8.073, 8.298], [3.144, 2.26, 6.344], [9.666, 3.311, 13.833], [1.388, 6.0, 6.298], [6.072, 2.046, 10.502], [4.971, 0.527, 5.591], [2.072, 8.019, 12.412], [1.742, 9.541, 5.399], [10.427, 4.164, 9.792], [8.966, 5.626, 8.293], [5.655, 4.595, 14.882], [5.917, 3.935, 13.39], [0.643, 9.047, 7.756], [0.4, 2.81, 6.519], [10.185, 1.075, 10.198], [2.182, 4.626, 6.061], [4.329, 8.908, 11.398], [4.553, 4.297, 12.512], [7.006, 9.18, 5.346], [5.868, 2.868, 6.036], [1.496, 6.551, 7.83], [10.315, 5.756, 6.001], [3.154, 7.834, 11.158], [6.406, 8.325, 9.951], [8.16, 8.385, 6.18], [7.23, 0.92, 10.585], [0.569, 3.447, 14.644], [10.125, 0.452, 6.129], [8.85, 5.644, 6.669], [0.965, 2.013, 10.646], [0.329, 9.528, 6.219], [2.251, 8.193, 9.864], [4.987, 1.571, 8.095], [9.592, 4.562, 12.782], [3.785, 6.327, 11.142], [9.874, 1.693, 7.1], [10.352, 10.079, 10.716], [6.705, 10.294, 11.657], [2.157, 7.042, 5.321], [6.286, 7.915, 12.741], [5.982, 8.842, 11.466], [2.284, 4.195, 11.004], [2.112, 6.964, 14.842], [5.635, 9.435, 7.511], [4.702, 1.822, 6.502], [6.578, 3.609, 8.397], [3.113, 8.473, 7.374], [3.819, 4.66, 11.093], [10.54, 8.48, 13.908], [1.97, 3.516, 8.408], [1.329, 3.431, 9.922], [10.328, 1.296, 8.585], [8.047, 4.34, 6.205], [5.472, 2.761, 9.193], [7.188, 3.207, 6.927], [5.518, 9.542, 5.898], [4.142, 1.939, 21.465], [11.141, 0.468, 22.858], [7.457, 5.03, 15.97], [7.637, 1.938, 21.47], [5.886, 4.426, 23.235], [5.892, 6.867, 23.286], [5.884, 8.551, 19.44], [5.893, 9.675, 23.231], [9.182, 6.238, 15.707], [7.236, 6.071, 17.849], [9.508, 0.541, 19.369], [4.118, 10.013, 19.246], [0.872, 5.909, 17.399], [0.712, 4.692, 19.119], [11.138, 4.466, 21.278], [11.136, 7.19, 21.473], [11.146, 9.717, 21.274], [7.634, 8.751, 17.448], [2.394, 9.672, 23.229], [5.807, 7.745, 17.314], [4.138, 4.467, 21.279], [4.042, 4.668, 19.132], [11.139, 1.941, 21.472], [7.81, 4.624, 19.203], [2.386, 5.826, 19.417], [4.139, 7.187, 21.475], [9.387, 4.426, 23.233], [0.639, 3.298, 17.625], [7.643, 7.186, 21.466], [2.388, 2.04, 17.816], [7.633, 1.335, 14.69], [9.48, 5.779, 19.277], [2.393, 1.614, 23.281], [4.142, 0.468, 22.856], [5.848, 2.024, 17.885], [9.385, 6.87, 23.293], [9.221, 1.4, 15.965], [5.955, 1.31, 15.893], [9.336, 3.275, 19.575], [4.145, 9.712, 21.274], [7.64, 5.72, 22.862], [9.388, 3.056, 21.76], [5.928, 3.614, 19.525], [4.165, 0.886, 17.688], [2.398, 3.324, 19.589], [4.513, 6.25, 17.881], [7.638, 0.47, 22.86], [9.389, 8.306, 21.758], [5.824, 0.67, 19.487], [2.387, 4.422, 23.234], [9.393, 9.679, 23.226], [2.425, 8.6, 19.655], [9.475, 1.918, 17.889], [2.388, 8.303, 21.757], [9.321, 8.575, 19.627], [6.729, 6.879, 15.44], [2.346, 0.624, 19.338], [5.887, 1.619, 23.288], [5.888, 3.058, 21.76], [5.892, 8.304, 21.759], [2.383, 6.864, 23.287], [7.64, 9.716, 21.277], [11.134, 5.718, 22.863], [7.634, 9.946, 19.164], [4.045, 8.917, 17.542], [2.39, 3.056, 21.758], [4.136, 5.718, 22.865], [0.69, 0.762, 17.426], [9.387, 1.619, 23.287], [7.64, 4.464, 21.278], [0.676, 9.89, 19.112], [7.618, 1.058, 17.949], [4.111, -0.042, 15.744], [7.81, 9.982, 14.323], [6.462, 2.452, 13.334], [8.263, 5.268, 10.659], [0.648, 5.444, 15.442], [2.254, 9.73, 14.585], [8.395, 3.661, 14.833], [9.515, 1.766, 13.447], [2.471, 7.356, 17.913], [10.419, 8.254, 11.608], [4.092, 3.384, 17.636], [0.7, 1.053, 15.125], [9.375, 7.342, 17.847], [7.668, 3.554, 17.437], [8.7, 1.578, 10.728], [8.284, 8.032, 14.361], [2.586, 1.602, 15.814], [5.098, 6.827, 14.124], [4.882, 8.428, 15.368], [0.644, 8.559, 17.609]]}, "run_times": ["melt and quench of 2 cells with the learned potential PET-MAD, 64 runs (164 atoms): 2,737 to 4,659 s each on 4 vCPUs (AMD EPYC, Intel Xeon).", "r²SCAN relaxation, 128 runs (164 atoms): 130 to 1,307 s each on 16 vCPUs (AMD EPYC, Intel Xeon).", "HSE06 single point, 4 runs (164 atoms): 473 to 563 s each on 16 vCPUs (AMD EPYC)."]}